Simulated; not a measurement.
{"formula": "AlTi2O5", "space_group": "Cmcm", "property": "band gap", "method": {"name": "HSE06, without phonons or spin–orbit coupling", "program": "dft", "known_error": "In our tests on seven magnetic oxides of Ti or V, HSE06's gap was 0.9 to 2.2 eV wider than the measured one."}, "notes": ["The least direct gap is taken within one spin.", "HSE06's band edges were sought on its k-mesh, at points where the ground state's bands lie at or near their edges, and where its own levels pointed to a narrower gap. So a place that symmetry doesn't fix is usually taken from those bands, and is only rough.", "HSE06 can hold up moments and open a false gap in a compound that is really a metal, as many with one d electron or a mixed valence are.", "Coordinates of k are in the reciprocal axes of the conventional cell.", "The remaining notes are on the crystal's structure and ground state.", "r²SCAN+U can choose the wrong magnetic order, or give one to a crystal that really has none.", "A U can give moments to a compound with one d electron that really has none, as it does the metal SrVO₃, and VO₂, whose ions really pair."], "caution": "The crystal's structure or ground state is in some doubt; see the notes after the results.", "structure": {"cell": {"a": 3.714, "b": 9.852, "c": 9.541}, "sites": [["Al", "4c", 0, 0.1889, 0.25], ["Ti", "8f", 0, 0.1312, 0.5737], ["O", "4c", 0, 0.7397, 0.25], ["O", "8f", 0, 0.0558, 0.1165], ["O", "8f", 0, 0.3128, 0.085]], "relaxed_in": "r²SCAN+U (U = 1.4 eV on Ti)", "starting_structure": "a calculated one from the Alexandria database"}, "values": {"band_gap_eV": 0.53, "gap_type": "indirect", "valence_top_at": "Γ", "conduction_bottom_at": "zone-boundary point k = (0, 1, 0)", "least_direct_gap_eV": 0.67, "least_direct_gap_at": "near k = (0.13, 0, 0)", "sizes_of_the_largest_moments_within_atomic_spheres_μB": {"Ti": 0.33}}, "ground_state": {"method": "r²SCAN+U", "program": "dft", "energy_above_hull_meV_per_atom": 34, "band_gap_eV": 0.19, "magnetic_order": "ferromagnetic", "kind_of_order_is_decided_in_this_method": false}, "notes_on_the_results": {"notes": ["Both edges belong to the majority spin.", "The remaining notes are on the crystal's structure and ground state.", "The magnetic order is undecided, since the lowest states are too close to rank with confidence."]}, "run_times": {"this_property": ["HSE06 single point with band energies, 3 runs (16 atoms, 81 k-points, spin-polarised): from 3.3 min (bands at 13 k-points) to 4.0 min (bands at 2 k-points) on 16 vCPUs, summing to 11 min.", "PBEsol+U single point, 2 runs (16 atoms, 24 k-points, spin-polarised): 6 to 8 s each on 4 vCPUs (AMD EPYC).", "PBEsol+U search for the lowest filling of the orbitals (16 atoms, 24 k-points, spin-polarised, light settings): 69 s on 4 vCPUs (AMD EPYC).", "Together these used 3.0 vCPU-hours."]}}